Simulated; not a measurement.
{"formula": "C3H4ON2S", "space_group": "P-1", "property": "effective masses", "method": {"name": "r²SCAN+rVV10 without spin–orbit coupling or phonons, as the bare bands' conductivity masses, averaged over each edge's carriers at 300 K", "program": "The DFT code and BoltzTraP2 26.3.1"}, "notes": ["A carrier's mass is the harmonic mean over directions.", "The distance to the next band is the least at one k-point, among the states within 0.1 eV of the edge.", "Coordinates of k are in the reciprocal axes of the conventional cell.", "The remaining notes are on the crystal's structure and ground state.", "In a crystal of molecules, the gap in r²SCAN+rVV10 was typically 35 to 45% narrower than by G₀W₀ in our tests."], "caution": "Some of these results are doubtful; see the notes after them.", "values": {"electron_mass_mₑ": 1.5, "electron_masses_by_direction_mₑ": {"at 22° from [110]": 0.66, "at 11° from c": 2.8, "at 22° from [1−10]": 5.9}, "electron_density_of_states_mass_mₑ": 3.1, "effective_density_of_conduction_states_at_300_K_per_cm3": 1.4e+20, "conduction_bottom_at": "Γ", "distance_to_the_next_conduction_band_eV": 0.31, "hole_mass_mₑ": 3.4, "hole_masses_by_direction_mₑ": {"at 26° from the normal to the bc plane": 1.7, "at 5° from [1−10]": 4.2, "at 7° from the normal to the ab plane": 15}, "hole_density_of_states_mass_mₑ": 4.3, "effective_density_of_valence_states_at_300_K_per_cm3": 2.3e+20, "valence_top_at": "zone-boundary point k = (0, 0.5, −0.5)", "distance_to_the_next_valence_band_eV": 0.08}, "structure": {"cell": {"a": 3.851, "b": 6.462, "c": 9.109, "alpha": 103.03, "beta": 98.09, "gamma": 93.44}, "sites": [["C", "2i", 0.1046, 0.0287, 0.2926], ["C", "2i", 0.0817, 0.3319, 0.7913], ["C", "2i", 0.276, 0.2071, 0.8933], ["H", "2i", -0.0645, 0.4503, 0.8566], ["H", "2i", 0.2447, 0.8779, 0.8806], ["H", "2i", 0.303, 0.8128, 0.4133], ["H", "2i", 0.2621, 0.4167, 0.7372], ["O", "2i", 0.4936, 0.7264, -0.0039], ["N", "2i", 0.1489, 0.8352, 0.3178], ["N", "2i", 0.1428, -0.0008, 0.8376], ["S", "2i", 0.3042, 0.2637, 0.3921]], "relaxed_in": "r²SCAN+rVV10", "starting_structure": "a measured one from the Crystallography Open Database"}, "ground_state": {"method": "r²SCAN+rVV10", "program": "dft", "energy_above_hull_meV_per_atom": 120, "magnetic_order": "none"}, "notes_on_the_results": {"notes": ["The remaining notes are on the crystal's structure and ground state.", "Its volume ends 6% smaller than in the measured structure from which it began. The calculation leaves out thermal and zero-point expansion."], "on_the_method": {"known_error": "We have no test on crystals of molecules or on bands as narrow as its holes', whose masses depend strongly on the functional, and whose real carriers often hop as small polarons."}}, "run_times": {"this_property": ["r²SCAN+rVV10 single point with band energies, 5 runs (22 atoms, 48 k-points): from 8 s (bands at 134 k-points) to 11 s (bands at 320 k-points) on 16 vCPUs (AMD EPYC), summing to 49 s.", "BoltzTraP2, band interpolation and Boltzmann transport (22 atoms, 4 bands, 667 irreducible k-points): 12 s on 4 vCPUs (AMD EPYC).", "Together these used 14 vCPU-minutes."]}}